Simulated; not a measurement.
{"material": "In₂Se₃-tet on ZrNI", "family": "stacked monolayers of unlike semiconductors", "design": {"first": "ZrNI", "second": "In2Se3-tet"}, "what": "The band offsets of one monolayer on another. The barrier for an electron is the second sheet's conduction edge less the first's, and for a hole the first's valence edge less the second's. Where a sheet's two faces are of different elements, the one named last faces the other sheet. A polar sheet's free structure may be given either way up. No sheet's stability was tested. Structures are Cartesian, in Å.", "method": "Each free sheet is relaxed in r²SCAN+rVV10 within its structure type, after a rough relaxation in PBEsol. Its band edges against the vacuum are HSE06's, with r²SCAN's shift by spin–orbit coupling. A slightly strained common cell, relaxed in r²SCAN+rVV10, adds the dipole that joining makes. It stands for a twisted or incommensurate stack, on which the spacing and binding depend. The sheets' mixing of states and screening of each other are left out, as are excitons, and an alloy is one ordered cell. All is in VASP, without spin polarisation.", "check_against_measurements": {"summary": "No barrier for electrons was scored against a measurement in this family. Five between dichalcogenides of Mo, W or Pt were missed by 0.07 eV on average (Baranowski 2017, Li 2021, Catanzaro 2023, Zhao 2024, Zhang 2025). The one that was found for another sheet, from MoS₂ into BN, is converted from two measurements for holes that disagree (Xing 2020, Huberich 2026), and the calculation is 1.3 eV under their mean. The barrier for holes failed its check, mostly through doubtful measurements that it missed by up to 2.8 eV, as from WSe₂ into SnS₂ (Zribi 2019). It was 0.4 to 0.5 eV too small into BN from three dichalcogenides (Ulstrup 2019, Sushko 2020, Magorrian 2022), and 0.4 too large from MoSe₂ into PbI₂ (Xiao 2020). From WS₂ into GaS it is 0.97 eV, against 0.58 for stoichiometric GaS and 0.92 for a sulphur-poor film (Lu 2021). The least change below is a guess from those misses. No binding energy was checked.", "properties": {"barrier for electrons": {"bar": "unchecked", "least_change_taken_as_resolved": "0.6 eV"}}, "failed": {"barrier for holes": "an error in a change of 1.12 eV, against a bar of 0.35 and 1.07 for predicting no change, mostly through three doubtful measurements among nine"}}, "caution": "Some of these results are doubtful; see the notes after them.", "first": {"name": "ZrNI", "formula": "ZrNI", "structure_type": "like β-ZrNCl", "edges_against_the_facing_vacuum_eV": {"r2SCAN": {"valence": -5.432, "conduction": -4.397}, "HSE06": {"valence": -5.728, "conduction": -4.191}, "HSE06_with_spin_orbit_shift": {"valence": -5.343, "conduction": -4.175}}, "edges_in_this_cell's_zone": ["Γ", "K"], "gap_eV": 1.168, "least_direct_gap_eV": 2.398, "vacuum_rise_from_far_to_facing_side_eV": -0.0, "before_relaxing": {"symbols": ["I", "Zr", "N", "N", "Zr", "I"], "cell": [[3.62, 0.0, 0.0], [-1.81, 3.135012, 0.0], [0.0, 0.0, 21.206068]], "positions": [[1.81, 1.045004, 7.0], [0.0, 0.0, 9.303034], [-0.0, 2.090008, 9.753034], [0.0, 0.0, 11.453034], [-0.0, 2.090008, 11.903034], [1.81, 1.045004, 14.206068]]}, "relaxed": {"symbols": ["I", "Zr", "N", "N", "Zr", "I"], "cell": [[3.727446, 0.0, 0.0], [-1.863723, 3.228063, 0.0], [0.0, 0.0, 20.955264]], "positions": [[1.863723, 1.076021, 7.0], [0.0, -0.0, 9.203664], [0.0, 2.152042, 9.609057], [0.0, -0.0, 11.346207], [0.0, 2.152042, 11.7516], [1.863723, 1.076021, 13.955264]]}}, "second": {"name": "In2Se3-tet", "formula": "In2Se3", "structure_type": "the polar α form, whose octahedral In is nearer the other sheet for oct, and whose tetrahedral In for tet", "edges_against_the_facing_vacuum_eV": {"r2SCAN": {"valence": -5.31, "conduction": -4.104}, "HSE06": {"valence": -5.556, "conduction": -3.999}, "HSE06_with_spin_orbit_shift": {"valence": -5.501, "conduction": -3.997}}, "edges_in_this_cell's_zone": ["Γ", "Γ"], "gap_eV": 1.504, "least_direct_gap_eV": 1.504, "vacuum_rise_from_far_to_facing_side_eV": -1.433, "before_relaxing": {"symbols": ["Se", "In", "Se", "In", "Se"], "cell": [[4.0348, 0.0, 0.0], [-2.0174, 3.494239, 0.0], [0.0, 0.0, 20.217328]], "positions": [[0.0, 0.0, 7.0], [0.0, 2.329493, 8.199109], [0.0, 2.329493, 10.819109], [2.0174, 1.164746, 12.018218], [0.0, 0.0, 13.217328]]}, "relaxed": {"symbols": ["Se", "In", "Se", "In", "Se"], "cell": [[4.032916, 0.0, 0.0], [-2.016458, 3.492607, 0.0], [0.0, 0.0, 20.744168]], "positions": [[0.0, 0.0, 7.0], [-0.0, 2.328405, 8.237844], [-0.0, 2.328405, 10.748834], [2.016458, 1.164202, 12.42927], [0.0, 0.0, 13.744168]]}}, "alignment": "type I, with both carriers lowest in ZrNI", "barriers_from_first_into_second_eV": {"electron": 0.241, "hole": 0.095}, "stack": {"principal_strains": [[-0.0226, -0.0226], [0.0243, 0.0243]], "spacing_A": 3.664, "rigid_binding_meV_per_A2": 13.17, "rise_of_second_sheet_by_the_dipole_eV": 0.064, "before_relaxing": {"symbols": ["I", "Zr", "N", "N", "Zr", "I", "I", "Zr", "N", "N", "Zr", "I", "I", "Zr", "N", "N", "Zr", "I", "I", "Zr", "N", "N", "Zr", "I", "I", "Zr", "N", "N", "Zr", "I", "I", "Zr", "N", "N", "Zr", "I", "I", "Zr", "N", "N", "Zr", "I", "I", "Zr", "N", "N", "Zr", "I", "I", "Zr", "N", "N", "Zr", "I", "Se", "In", "Se", "In", "Se", "Se", "In", "Se", "In", "Se", "Se", "In", "Se", "In", "Se", "Se", "In", "Se", "In", "Se", "Se", "In", "Se", "In", "Se", "Se", "In", "Se", "In", "Se", "Se", "In", "Se", "In", "Se"], "cell": [[10.929216, 0.0, 0.0], [-5.464608, 9.46498, 0.0], [0.0, 0.0, 31.173432]], "positions": [[1.821536, 1.051664, 7.0], [0.0, 0.0, 9.203664], [-0.0, 2.103329, 9.609057], [0.0, 0.0, 11.346207], [-0.0, 2.103329, 11.7516], [1.821536, 1.051664, 13.955264], [-0.0, 4.206658, 7.0], [-1.821536, 3.154993, 9.203664], [-1.821536, 5.258322, 9.609057], [-1.821536, 3.154993, 11.346207], [-1.821536, 5.258322, 11.7516], [-0.0, 4.206658, 13.955264], [-1.821536, 7.361651, 7.0], [-3.643072, 6.309986, 9.203664], [-3.643072, 8.413315, 9.609057], [-3.643072, 6.309986, 11.346207], [-3.643072, 8.413315, 11.7516], [-1.821536, 7.361651, 13.955264], [5.464608, 1.051664, 7.0], [3.643072, 0.0, 9.203664], [3.643072, 2.103329, 9.609057], [3.643072, 0.0, 11.346207], [3.643072, 2.103329, 11.7516], [5.464608, 1.051664, 13.955264], [3.643072, 4.206658, 7.0], [1.821536, 3.154993, 9.203664], [1.821536, 5.258322, 9.609057], [1.821536, 3.154993, 11.346207], [1.821536, 5.258322, 11.7516], [3.643072, 4.206658, 13.955264], [1.821536, 7.361651, 7.0], [-0.0, 6.309986, 9.203664], [-0.0, 8.413315, 9.609057], [-0.0, 6.309986, 11.346207], [-0.0, 8.413315, 11.7516], [1.821536, 7.361651, 13.955264], [9.10768, 1.051664, 7.0], [7.286144, 0.0, 9.203664], [7.286144, 2.103329, 9.609057], [7.286144, 0.0, 11.346207], [7.286144, 2.103329, 11.7516], [9.10768, 1.051664, 13.955264], [7.286144, 4.206658, 7.0], [5.464608, 3.154993, 9.203664], [5.464608, 5.258322, 9.609057], [5.464608, 3.154993, 11.346207], [5.464608, 5.258322, 11.7516], [7.286144, 4.206658, 13.955264], [5.464608, 7.361651, 7.0], [3.643072, 6.309986, 9.203664], [3.643072, 8.413315, 9.609057], [3.643072, 6.309986, 11.346207], [3.643072, 8.413315, 11.7516], [5.464608, 7.361651, 13.955264], [7.335924, 1.52214, 17.429264], [4.993949, 1.071427, 18.667108], [4.993949, 1.071427, 21.178098], [5.774608, 3.324993, 22.858534], [7.335924, 1.52214, 24.173432], [6.555266, 5.57856, 17.429264], [4.213291, 5.127846, 18.667108], [4.213291, 5.127846, 21.178098], [4.99395, 7.381413, 22.858534], [6.555266, 5.57856, 24.173432], [3.432633, 2.87428, 17.429264], [1.090658, 2.423566, 18.667108], [1.090658, 2.423566, 21.178098], [1.871317, 4.677133, 22.858534], [3.432633, 2.87428, 24.173432], [0.31, 0.17, 17.429264], [3.432632, 9.184266, 18.667108], [3.432632, 9.184266, 21.178098], [9.6779, 1.972853, 22.858534], [0.31, 0.17, 24.173432], [2.651975, 6.9307, 17.429264], [0.309999, 6.479986, 18.667108], [0.309999, 6.479986, 21.178098], [1.090658, 8.733553, 22.858534], [2.651975, 6.9307, 24.173432], [-0.470658, 4.22642, 17.429264], [8.116582, 3.775706, 18.667108], [8.116582, 3.775706, 21.178098], [-2.031975, 6.029273, 22.858534], [-0.470658, 4.22642, 24.173432], [-1.251317, 8.28284, 17.429264], [-3.593292, 7.832126, 18.667108], [-3.593292, 7.832126, 21.178098], [2.651975, 0.620713, 22.858534], [-1.251317, 8.28284, 24.173432]]}, "relaxed": {"symbols": ["I", "Zr", "N", "N", "Zr", "I", "I", "Zr", "N", "N", "Zr", "I", "I", "Zr", "N", "N", "Zr", "I", "I", "Zr", "N", "N", "Zr", "I", "I", "Zr", "N", "N", "Zr", "I", "I", "Zr", "N", "N", "Zr", "I", "I", "Zr", "N", "N", "Zr", "I", "I", "Zr", "N", "N", "Zr", "I", "I", "Zr", "N", "N", "Zr", "I", "Se", "In", "Se", "In", "Se", "Se", "In", "Se", "In", "Se", "Se", "In", "Se", "In", "Se", "Se", "In", "Se", "In", "Se", "Se", "In", "Se", "In", "Se", "Se", "In", "Se", "In", "Se", "Se", "In", "Se", "In", "Se"], "cell": [[10.929216, 0.0, 0.0], [-5.464608, 9.46498, 0.0], [0.0, 0.0, 31.383106]], "positions": [[1.821438, 1.051616, 7.00034], [0.000181, -7.7e-05, 9.226607], [0.000489, 2.102932, 9.653459], [0.000892, -0.000751, 11.415157], [0.001169, 2.103162, 11.835028], [1.827054, 1.05398, 14.078221], [-0.000129, 4.206644, 7.000049], [9.10701, 3.154345, 9.22621], [-1.823069, 5.257938, 9.65262], [9.106789, 3.152539, 11.412296], [-1.821812, 5.257722, 11.832953], [0.007477, 4.206593, 14.042689], [-1.821638, 7.361972, 7.000207], [7.285082, 6.309778, 9.22646], [-3.643056, 8.413072, 9.654475], [7.283035, 6.309505, 11.413743], [-3.643537, 8.412742, 11.837511], [-1.826988, 7.351904, 14.060558], [5.46466, 1.051796, 7.0], [3.643123, 0.000336, 9.226545], [3.644641, 2.102363, 9.653775], [3.641971, 0.000168, 11.414377], [3.64339, 2.103277, 11.838435], [5.460397, 1.051265, 14.081776], [3.643144, 4.206605, 7.000079], [1.822612, 3.154234, 9.226046], [1.822349, 5.258094, 9.652303], [1.824517, 3.152874, 11.411329], [1.82167, 5.258941, 11.832033], [3.644777, 4.21632, 14.068845], [1.82176, 7.361779, 7.000136], [-0.00027, 6.310523, 9.225491], [0.000495, 8.415014, 9.653081], [-0.001169, 6.311289, 11.408116], [-0.000797, 8.413364, 11.835036], [1.811364, 7.367008, 14.055767], [9.10766, 1.051679, 7.000261], [7.286188, 0.001192, 9.226576], [7.28537, 2.104198, 9.653865], [7.286443, 0.002595, 11.414216], [7.286303, 2.103349, 11.838929], [9.111303, 1.051826, 14.079019], [7.285973, 4.206844, 7.000086], [5.464711, 3.154748, 9.226879], [5.463571, 5.257459, 9.654078], [5.464859, 3.154584, 11.415521], [5.464136, 5.258649, 11.838051], [7.290235, 4.199508, 14.074543], [5.464638, 7.361786, 7.000451], [3.643642, 6.310525, 9.226254], [3.643155, 8.414735, 9.654143], [3.644636, 6.312431, 11.412948], [3.642989, 8.414249, 11.837229], [5.461964, 7.362454, 14.082989], [7.334961, 1.523465, 17.725149], [4.99703, 1.076035, 18.92404], [4.993948, 1.069199, 21.445456], [5.77553, 3.324143, 23.105641], [7.335712, 1.521035, 24.383106], [6.554371, 5.580489, 17.72744], [4.214935, 5.126086, 18.923107], [4.214143, 5.126702, 21.44399], [4.994264, 7.379898, 23.10637], [6.555702, 5.579207, 24.382523], [3.430632, 2.870403, 17.731412], [1.091206, 2.418976, 18.922385], [1.090911, 2.421743, 21.443402], [1.870527, 4.679106, 23.105393], [3.431522, 2.875952, 24.380841], [0.309481, 0.169593, 17.7238], [3.434106, 9.187291, 18.91965], [3.430757, 9.185967, 21.442045], [9.676225, 1.969946, 23.105259], [0.312688, 0.169433, 24.379418], [2.657407, 6.925626, 17.740162], [0.308381, 6.484162, 18.924341], [0.313561, 6.481469, 21.445296], [1.090908, 8.733561, 23.106355], [2.65231, 6.931409, 24.382129], [-0.478443, 4.226274, 17.75214], [8.109474, 3.774307, 18.924854], [8.114316, 3.774012, 21.445208], [-2.031266, 6.029403, 23.105822], [-0.4723, 4.224133, 24.380057], [-1.24625, 8.291042, 17.73674], [-3.595075, 7.831939, 18.919201], [-3.592224, 7.831286, 21.441448], [2.655571, 0.620111, 23.10463], [-1.250645, 8.282082, 24.382622]]}}, "notes_on_the_results": {"warnings": ["One barrier is too near zero for this method to settle the type of alignment."]}, "run_times": ["r²SCAN+rVV10 relaxation of a free sheet in VASP, on 9×9 k-points (6 atoms): 434 s on 16 vCPUs (AMD EPYC).", "r²SCAN and HSE06 bands of a free sheet in VASP, on 12×12 k-points, 2 runs (5 to 6 atoms): 520 to 525 s each on 16 vCPUs (AMD EPYC, Intel Xeon).", "r²SCAN bands of a free sheet with spin–orbit coupling in VASP, on 24×24 k-points, 2 runs (5 to 6 atoms): 272 to 746 s each on 16 vCPUs (AMD EPYC, Intel Xeon).", "r²SCAN+rVV10 relaxation of a free sheet in VASP, on 8×8 k-points (5 atoms): 721 s on 16 vCPUs (AMD EPYC).", "r²SCAN+rVV10 search for the stack's spacing in VASP, on 2×2 k-points (89 atoms): 2,686 s on 60 vCPUs (AMD EPYC).", "r²SCAN+rVV10 relaxation of the stack in VASP, on 2×2 k-points (89 atoms): 3,385 s on 60 vCPUs (AMD EPYC).", "r²SCAN+rVV10 energy and dipole of the stack in VASP, on 2×2 k-points (89 atoms): 1,125 s on 60 vCPUs (AMD EPYC).", "r²SCAN+rVV10 energy and dipole of the stack's lower sheet in VASP, on 2×2 k-points (54 atoms): 749 s on 60 vCPUs (AMD EPYC).", "r²SCAN+rVV10 energy and dipole of the stack's upper sheet in VASP, on 2×2 k-points (35 atoms): 398 s on 60 vCPUs (AMD EPYC)."]}